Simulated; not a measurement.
{"formula": "Ni2Al5", "space_group": "C2/c", "property": "relaxed structure and formation energy", "method": {"name": "r²SCAN", "program": "dft", "known_error": "On alloys and other crystals with few anions or none in our tests, it missed measured formation enthalpies by 0.05 eV per atom and volumes by 1.5% on average. Its competing phases and elements may have used any of our builds. Put on one zero, their energies agreed within 0.13 meV per atom in nine of ten, but about one magnetic run in fifty ended in another state."}, "notes": ["A learned potential took the relaxation's first steps, and DFT finished it. No distortion of lower symmetry was looked for, except any that an order of spins or orbitals brings, so the crystal may be unstable against one.", "The hull is built from a list of measured and predicted phases of these elements, in the same method. Most of those were relaxed by a learned potential and then loosely by DFT, which in a few left the potential's cell as it was.", "In our tests the cohesive energies of 22 transition metals missed by 0.4 eV per atom on average, and a compound carries its elements' errors in proportion.", "The states at the Fermi level are averaged over about 0.1 eV.", "A label such as Al1 counts that element's sites, in the structure's order.", "The formation energy is relative to ferromagnetic fcc Ni and fcc Al."], "values": {"formation_energy_eV_per_atom": -0.421, "energy_above_hull_meV_per_atom": 46, "cohesive_energy_eV_per_atom": 4.32, "band_gap_eV": 0.0, "states_at_fermi_level_per_eV_per_atom": 0.27, "unenhanced_sommerfeld_coefficient_mJ_per_K2_per_mol_of_atoms": 0.63, "density_g_per_cm3": 4.23, "volume_Å3_per_atom": 14.15, "magnetic_order": "none", "dimensions_of_bonding": 3, "is_polar": false, "nearest_neighbours_Å": {"Ni–Al": 2.35}, "neighbours": {"Ni": "9 Al at 2.35 to 2.64 Å", "Al1": "4 Ni (2 at 2.35 and 2 at 2.49 Å) and 8 Al (4 at 2.72, 2 at 2.81 and 2 at 2.83 Å)", "Al2": "4 Ni at 2.45 to 2.64 Å and 8 Al at 2.72 to 3.01 Å", "Al3": "3 Ni (1 at 2.38, 1 at 2.39 and 1 at 2.49 Å) and 7 Al at 2.70 to 3.01 Å"}, "shortest_distances_of_other_pairs_Å": {"Ni–Ni": 3.17}, "lowest_mixture_of_other_formulas": [{"formula": "NiAl3", "space_group": "Pnma", "share_of_atoms": 0.762, "formation_energy_eV_per_atom": -0.412, "structure_is_from": "the Materials Project"}, {"formula": "Ni2Al3", "space_group": "P-3m1", "share_of_atoms": 0.238, "formation_energy_eV_per_atom": -0.64, "structure_is_from": "the Materials Project"}], "energy_above_that_mixture_meV_per_atom": 46}, "structure": {"cell": {"a": 12.717, "b": 4.695, "c": 6.797, "beta": 102.52}, "sites": [["Ni", "8f", 0.1064, 0.1799, 0.0781], ["Al", "4e", 0, 0.8568, 0.25], ["Al", "8f", 0.0883, 0.3426, 0.4306], ["Al", "8f", 0.2184, 0.1141, 0.8223]], "relaxed_in": "r²SCAN", "before_relaxation": {"source": "a calculated one from the Alexandria database", "space_group": "C2/c", "cell": {"a": 12.827, "b": 4.729, "c": 6.864, "beta": 102.52}, "sites": [["Ni", "8f", 0.1064, 0.1792, 0.0776], ["Al", "4e", 0, 0.8541, 0.25], ["Al", "8f", 0.0886, 0.3431, 0.4301], ["Al", "8f", 0.2192, 0.111, 0.823]]}}, "notes_on_the_results": {"notes": ["Another structure of this formula, one built by analogy with a form of Co₂Al₅, in space group P6_3/mmc, lies 14 meV per atom below the crystal. That structure has a formation energy of −0.434 eV per atom and 13.9 Å³ per atom, and is listed with 28 atoms in its primitive cell. On its own mesh of k-points, that structure's gap is zero in r²SCAN.", "No lower state came from starting with parallel spins.", "Its electrons could fill whole bands, but these overlap the next by at least 1.37 eV."]}, "run_times": {"relaxation_and_ground_state": ["The learned potential PET-OMat, first guess at the structure, which DFT may not use (14 atoms): 9 s on 4 vCPUs (AMD EPYC).", "r²SCAN single point, 5 runs (14 atoms): from 8 s (192 k-points, light settings) to 17 s (192 k-points, spin-polarised, light settings) on 4 vCPUs, summing to 74 s.", "r²SCAN relaxation, 2 runs (14 atoms, 5 steps): 17 s (192 k-points) and 39 s (512 k-points) on 4 vCPUs.", "r²SCAN single point with band energies (14 atoms, 240 k-points, bands at 341 k-points): 3 s on one H100 GPU.", "Together these used 9.3 vCPU-minutes and 3 s of an H100."]}}